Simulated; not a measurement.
{"formula": "Mn2SiO4", "space_group": "Pnma", "property": "the elastic constants, and the bulk, shear and Young's moduli", "method": {"name": "small strains, starting from the crystal as relaxed in AM05", "program": "VASP 6.6.1", "run_in": "AM05", "as_run": ["VASP strained the relaxed crystal, in AM05."], "in_general": "The cell is strained slightly along each independent direction, its atoms are relaxed, and the elastic constants are read from the stresses, in the ground state's own method and magnetic order. The moduli are Hill's means for a dense polycrystal at 0 K. They say how a perfect crystal gives at first, and nothing of when it yields or breaks. Our DFT code, VASP or ABINIT gives the forces and stresses, and our own scripts fit the constants to them. Outside our DFT code they also relax the atoms, and they correct VASP's stress for its cutoff."}, "notes": ["VASP strained the relaxed crystal, in AM05."], "values": {"bulk_modulus_in_GPa": 120, "shear_modulus_in_GPa": 42, "Young's_modulus_in_GPa": 112}, "structure": {"cell": {"a": 10.504, "b": 6.219, "c": 4.886}, "sites": [["Mn", "4a", 0, 0, 0], ["Mn", "4c", 0.2176, 0.25, 0.4836], ["Si", "4c", 0.4035, 0.25, 0.9256], ["O", "4c", 0.0492, 0.25, 0.7121], ["O", "4c", 0.4057, 0.25, 0.2594], ["O", "8d", 0.1643, 0.538, 0.2837]], "relaxed_in": "AM05", "starting_structure": "a measured one from the Crystallography Open Database"}, "notes_on_the_results": {"notes": ["Elastic constants in GPa (atoms relaxed under strains of about 1%, x along a and y in the plane of a and b): C₁₁ = 150, C₁₂ = 86.5, C₁₃ = 80.9, C₂₂ = 198, C₂₃ = 93.1, C₃₃ = 235, C₄₄ = 39.2, C₅₅ = 42.3, C₆₆ = 28.1.", "A polycrystal, by Hill's mean: bulk modulus 120 GPa, shear modulus 41.8 GPa, Young's modulus 112 GPa, Poisson's ratio 0.34."]}, "run_times": {"this_calculation": ["The learned potential PET-OMat, finite-difference Hessian to precondition DFT's relaxation, 7 runs (28 atoms): 10 to 11 s each on 4 vCPUs (Intel Xeon), summing to 72 s.", "VASP, AM05 relaxation in a fixed cell for the elastic constants, 7 runs (28 atoms, 60 k-points, spin-polarised): from 6.8 min (2 steps) to 23 min (6 steps) on 32 vCPUs, summing to 1.7 h.", "Together these used 55 vCPU-hours."]}}